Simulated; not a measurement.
{"formula": "Cs2NaFeCl6", "space_group": "Fm-3m", "property": "the optical frequencies, with the atoms that move in each", "method": {"name": "lattice dynamics at Γ, starting from the crystal as relaxed in revPBE", "program": "our DFT code", "run_in": "revPBE", "as_run": ["Our DFT code calculated the vibrations at Γ by perturbation theory in revPBE, for the relaxed crystal, in its magnetic order and averaged over that order's domains."], "in_general": "The harmonic frequencies at the zone centre of the primitive cell are calculated in the ground state's own method and magnetic order, for a metal or an insulator. They leave out the longitudinal shift, anharmonicity and the rest of the zone, so they can't show that a crystal is stable. Against 15 or more crystals' measurements, r²SCAN's and HSE06's highest frequency was typically 2 or 3% off, more if soft. Our DFT code gives the force constants, or VASP the forces on displaced atoms, from which our own scripts take them. The scripts impose the crystal's symmetry and the acoustic sum rule, and find the modes."}, "notes": ["Our DFT code calculated the vibrations at Γ by perturbation theory in revPBE, for the relaxed crystal, in its magnetic order and averaged over that order's domains."], "values": {"lowest_optical_vibration_at_Γ_in_cm⁻¹": 39, "highest_vibration_at_Γ_without_the_longitudinal_shift_in_cm⁻¹": 251}, "structure": {"cell": {"a": 10.798}, "sites": [["Cs", "8c", 0.25, 0.25, 0.25], ["Na", "4a", 0, 0, 0], ["Fe", "4b", 0.5, 0.5, 0.5], ["Cl", "24e", 0.2731, 0, 0]], "relaxed_in": "revPBE", "starting_structure": "a measured one from the Crystallography Open Database"}, "notes_on_the_results": {"notes": ["Optical vibrations at Γ in cm⁻¹, each with the element that has the largest share of its kinetic energy: 39 (×3, 100% Cl), 40 (×3, 100% Cs), 49 (×3, 52% Cs), 88 (×3, 80% Na), 92 (×3, 100% Cl), 124 (×2, 100% Cl), 144 (×3, 100% Cl), 162 (×3, 57% Cl), 202 (×3, 53% Cl), 251 (100% Cl). In a polar crystal these are the transverse frequencies.", "Each element's frequency in cm⁻¹, if one of its atoms moved in every primitive cell, all in step, with the other atoms held, as a root mean square over sites and directions: Cs 38, Na 103, Fe 163 and Cl 130. The root mean square of all the frequencies at Γ, with the three acoustic ones as zero, is 119 cm⁻¹."]}, "run_times": {"this_calculation": ["Our DFT code, revPBE DFPT Γ-point phonons with their ground state, 2 runs (20 atoms, spin-polarised): 7.7 min (36 k-points) and 34 min (150 k-points) on 16 vCPUs (AMD EPYC)."]}}